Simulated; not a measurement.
{"formula": "SnSbTeSe2", "space_group": "P2_1/m", "property": "orbital make-up of the electronic states", "method": {"name": "r²SCAN+rVV10, with Löwdin's projections of the states", "program": "our DFT code", "known_error": "In our tests on 61 crystals, our DFT code and VASP agreed within 0.05 eV on a centre and 1 point on a share nine times in ten, but another choice of orbitals often changes a share by 10 to 60% of itself, and typically moves a centre by 0.1 eV, or by 0.3 for an early metal's d and 0.7 for a metal's p."}, "notes": ["Our DFT code projects the states on free atoms' orbitals, made orthogonal by Löwdin's method, and our own script averages over energy, so counts and shares are approximate.", "A shell's centre is the mean energy of the middle 80% of its filled states, over all its element's atoms, and its marks are the means around their 10% and 90% points. Its count includes its share of the bonds, so a formally empty shell has one too.", "Energies are from the Fermi level, and states are counted down to −17 eV. A shell may have gaps between its marks, so its centre is a mean and needn't be a level. Weight in a distant band can pull a mark far out, and the centre too.", "Densities of states are of both spins, and are converged to about 5%, except beside narrow peaks and in dips. Those at the Fermi level are averaged over about 0.1 eV, so beside a steep edge they take in its tail.", "The rest of the states lies in shells that aren't named, such as most elements' outer s, or in no orbital, as between the atoms.", "These states are calculated without spin–orbit coupling, which would split Sb 5p, Se 4p, Sn 5p and Te 5p."], "values": {"filled_shells": {"Sn 5s": {"electrons_per_atom": 1.6, "centre_eV": -6.55, "lower_mark_eV": -10.9, "upper_mark_eV": -0.8}, "Sn 5p": {"electrons_per_atom": 2.0, "centre_eV": null, "lower_mark_eV": null, "upper_mark_eV": -1.8}, "Sb 5s": {"electrons_per_atom": 1.9, "centre_eV": -8.9, "lower_mark_eV": -13.0, "upper_mark_eV": -1.7}, "Sb 5p": {"electrons_per_atom": 2.6, "centre_eV": null, "lower_mark_eV": null, "upper_mark_eV": -2.0}, "Te 5s": {"electrons_per_atom": 1.9, "centre_eV": -11.14, "lower_mark_eV": -12.3, "upper_mark_eV": -6.9}, "Te 5p": {"electrons_per_atom": 4.3, "centre_eV": -2.6, "lower_mark_eV": -6.0, "upper_mark_eV": -0.8}, "Se 4p": {"electrons_per_atom": 4.4, "centre_eV": -3.0, "lower_mark_eV": -6.2, "upper_mark_eV": -1.1}}, "states_at_the_fermi_level_per_eV_per_atom": 0.33, "mean_states_per_eV_per_atom_in_ranges_from_the_fermi_level": {"−1.5 to 0 eV": 0.46, "−0.3 to 0 eV": 0.32, "0 to 0.3 eV": 0.25, "0 to 1.5 eV": 0.18}, "shares_at_the_fermi_level_percent": {"Se 4p": 41, "Te 5p": 20, "Sn 5s": 18, "Sb 5p": 7, "Sb 5s": 6, "Sn 5p": 4, "Te 5s": 1, "the rest": 3}, "states_at_the_fermi_level_per_eV_per_atom_of_its_element": {"Sn 5s": 0.29, "Sn 5p": 0.065, "Sb 5s": 0.1, "Sb 5p": 0.12, "Te 5s": 0.012, "Te 5p": 0.32, "Se 4p": 0.33}}, "structure": {"cell": {"a": 7.103, "b": 3.989, "c": 11.396, "beta": 107.88}, "sites": [["Sn", "2e", 0.1341, 0.25, 0.1413], ["Sb", "2e", 0.2548, 0.25, 0.4929], ["Te", "2e", 0.0113, 0.25, 0.6845], ["Se", "2e", 0.506, 0.25, 0.352], ["Se", "2e", 0.7508, 0.25, 0.9853]], "relaxed_in": "r²SCAN+rVV10", "starting_structure": "a calculated one from the Alexandria database"}, "ground_state": {"method": "r²SCAN+rVV10", "program": "our DFT code", "energy_above_hull_meV_per_atom": 74, "magnetic_order": "none"}, "notes_on_the_results": {"notes": ["Part of Sn 5p lies far down, among the s bands, which pull its lower mark down to −13.2 eV, and can pull its centre too, which comes out at −4.83 eV, so neither is given as a value.", "Part of Sb 5p lies far down, among the s bands, which pull its lower mark down to −10.9 eV, and can pull its centre too, which comes out at −4.42 eV, so neither is given as a value.", "Within 1.5 eV of the Fermi level the density of states, per eV and atom and averaged over about 0.1 eV, is highest (0.83) at −1.35 eV. Unaveraged, it is under 0.002, as in a gap or a very light band, from about +0.83 to +1.18 eV."]}, "run_times": {"this_property": ["Our DFT code, r²SCAN+rVV10 single point with density of states (10 atoms, 216 k-points, 1,020-point k-mesh for the density of states): 1.8 min on 16 vCPUs (Intel Xeon)."]}}